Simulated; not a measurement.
{"formula": "Te2O5", "space_group": "P2_1", "property": "point defect", "of": {"defect": "O vacancy", "site": ["O", "2a", 0.1676, 0.5798, 0.7932]}, "method": {"name": "HSE06 supercell at one k-point, with the atoms held where r²SCAN left them after a search in PBEsol, and corrected for its size", "program": "VASP 6.6.1, with our DFT code for the band gap and the permittivities, and pydefect 0.10.1 for the correction", "known_error": "Seven anion vacancies' levels were 0.5 eV from measured ones on average."}, "notes": ["The remaining notes are on the crystal's structure and ground state.", "The gap in r²SCAN is typically 20 to 30% too narrow, by our tests."], "caution": "Some of these results are doubtful; see the notes after them.", "values": {"host_band_gap_eV": 3.17, "stable_charges": [2, 0, -1, -2], "further_charges_may_be_stable": true, "transition_levels": [{"charges": "+2/0", "above_valence_band_eV": 1.34, "below_conduction_band_eV": 1.83}, {"charges": "0/-1", "above_valence_band_eV": 2.3, "below_conduction_band_eV": 0.86}, {"charges": "-1/-2", "above_valence_band_eV": 3.15, "below_conduction_band_eV": 0.02}]}, "structure": {"cell": {"a": 5.411, "b": 4.73, "c": 8.029, "beta": 103.83}, "sites": [["Te", "2a", 0.1378, 0, 0.3785], ["Te", "2a", 0.2562, 0.3866, 0.0106], ["O", "2a", 0.0336, 0.6477, 0.0966], ["O", "2a", 0.1223, 0.3467, 0.4885], ["O", "2a", 0.1676, 0.5798, 0.7932], ["O", "2a", 0.333, 0.2078, 0.2238], ["O", "2a", 0.4692, 0.1464, 0.9085]], "relaxed_in": "r²SCAN", "starting_structure": "a measured one from the Crystallography Open Database"}, "ground_state": {"method": "r²SCAN", "program": "our DFT code", "energy_above_hull_meV_per_atom": 0, "magnetic_order": "none"}, "notes_on_the_results": {"notes": ["Charges from +2 to −2 were calculated, in a supercell of 56 atoms whose images lie 9.5 Å apart. There, at one mean-value k-point, away from Γ, VASP relaxed 17 defect structures with PBEsol, and then, with r²SCAN, the best at each charge that the defect held. A relaxation stops, often at its first step in the second functional, once it is predicted to gain under 4 meV more in the first or 8 meV in the second, and that gain is counted. One that runs out of steps may have up to 50 meV left. The size correction (after Kumagai and Oba) uses a static permittivity of 8.6 to 18.9 by axis. Of three sites it is on the one that is lowest at a charge of 0, by 0.42 and 0.62 eV in PBEsol. Its other charges were started only there, and on another site its levels may differ. Of the five sites that O has, only three were calculated.", "VASP then ran HSE06 on five of the defect's structures and on the perfect cell, with the atoms held. Those are the states that were stable in r²SCAN or might become so, and the hybrid hasn't tested any other charge. The valence-band top is the perfect cell's highest level, moved by r²SCAN's step from its k-point to the true top, and the gap of 3.2 eV is HSE06's by our DFT code. These values leave out spin–orbit coupling, which hardly changes the ground state's gap.", "As the Fermi level rises through the gap, the defect's charge seems to go from +2 to 0, then −1, then −2. (+2/0) lies 1.34 eV above the valence-band top and 1.83 eV below the conduction-band bottom. It takes more than one electron at once (negative U), and there the charge +1 lies 0.18 eV higher. (0/−1) lies 2.30 eV above the valence-band top and 0.86 eV below the conduction-band bottom. (−1/−2) lies 3.15 eV above the valence-band top and 0.02 eV below the conduction-band bottom.", "Counting from the valence-band top, the study from r²SCAN's energies, in the same gap, has (+2/0) at 1.32 eV; (0/−1) at 2.41 eV; (−1/−2) at 3.15 eV.", "At a charge of 0, its 2 nearest Te (at first 1.92 Å away) move about 0.1 Å inwards. At a charge of −1, with one unpaired electron and 52% of the atoms' spin on one Te, its 2 nearest Te (at first 1.92 Å away) move about 0.05 Å inwards. At a charge of −2, its 2 nearest Te (at first 1.92 Å away) move about 0.1 Å inwards. At a charge of +2, its 2 nearest Te (at first 1.92 Å away) move by 0.3 to 0.7 Å outwards.", "That near the conduction-band bottom, and at so high a charge, (−1/−2) may not lie in the gap at all, given the error of the correction for the cell's size.", "The study in r²SCAN has these doubts, which the hybrid hasn't tested. A separate search, for the crystal's doping limits or its neutral vacancies, which our DFT code relaxed from a learned potential's guesses, found this defect lower, with a formation energy at the valence-band top of −1.98 eV at a charge of +2, 0.47 eV at 0, 6.56 eV at −2 and 12.24 eV at −4, though perhaps on another site. So a stable charge or a level may be missing or wrong here.", "HSE06 often makes so wide a gap too narrow, by a few tenths of an eV or, in the widest, by over 2 eV, so levels may lie further from one edge or both than is given, and one just inside the true gap may be missed."]}, "run_times": {"this_property": ["Our DFT code, r²SCAN single point (14 atoms, 48 k-points): 6 s on 4 vCPUs (AMD EPYC).", "Our DFT code, HSE06 single point with band energies (14 atoms, 48 k-points, bands at 2 k-points): 53 s on 16 vCPUs (AMD EPYC).", "Our DFT code, r²SCAN single point with band energies (14 atoms, 90 k-points, bands at 4 k-points): 9 s on 4 vCPUs (AMD EPYC).", "Our DFT code, r²SCAN DFPT Γ-point phonons, permittivity and Born charges with their ground state (14 atoms, 80 k-points, 80-point k-mesh for the density and further k-points of its own for the field's response): 26 s on 16 vCPUs (AMD EPYC).", "pydefect, finite-size charge corrections, 20 runs: 2 s each on 4 vCPUs (AMD EPYC), summing to 40 s.", "Its runs, timed or not, include those on the perfect crystal, and the semilocal search for the defect's structures."]}}